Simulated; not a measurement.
{"material": "amorphous La₀.₇Si₀.₃O₁.₆₅ on 4H-SiC", "family": "amorphous insulators on GaN and silicon carbide", "design": {"channel": "4H-SiC", "host": "La", "guest": "Si", "share": 0.3, "nitrogen": 0}, "what": "one periodic stack of amorphous La₀.₇Si₀.₃O₁.₆₅ and 4H-SiC(0001), with two interfaces", "formula": "La24C120H24O68Si130", "method": "Quenched from the melt with the learned potential PET-MAD, and partly relaxed in r²SCAN with the channel's inner planes held. The barriers use this stack's line-up, HSE06 edges for the channel, and dielectric-dependent PBE0 edges for the vibrating glass. The channel is two mirrored halves, whose backs are capped with hydrogen and face each other across a gap.", "check_against_measurements": {"summary": "Barriers for holes were compared with 18 photoemission values from three groups, mostly of simple oxides on GaN. A change of insulator within one group's values was 0.63 eV off, against 1.03 eV for predicting no change, but among the metal oxides alone it was hardly better than predicting no change. Barriers for electrons failed the same check (1.6 eV off, no better than no change), and oxynitrides, the interface's own dipole and the other properties are unchecked.", "properties": {"barrier for holes": {"bar": "missed, with an error in a change of 0.63 eV, where 0.5 was allowed and predicting no change gives 1.03", "least_change_taken_as_resolved": "0.65 eV"}}, "failed": {"barrier for electrons": "an error in a change of 1.63 eV, against a bar of 0.50 and 1.60 for predicting no change"}}, "known_limit": "Against 12 measured cases on GaN and SiC, ten of this method's conduction edges were within about 0.8 eV, as often high as low. MgO's was about 3 eV too low, and that of an oxide of Al and Ti 1.5 eV too high. So a change in the barrier for electrons between insulators was no better than predicting none.", "caveats": ["By our own rule, a cell is partly crystallised if its cations' strongest Bragg peak is over half a perfect crystal's. Glassy ones have 0.15 to 0.4 of it, and some lie between.", "The hybrid's gaps of these glasses can miss those of real films by about 2 eV either way. Silica's is 9.9 eV against a measured 8.9 (Afanas'ev and Stesmans, 2000), and MgO's barriers on GaN are 2.3 eV for holes and 0.1 for electrons, against a measured 1.2 and 2.8 (Supardan and colleagues, 2019)."], "quench_ps": 13.8, "partly_crystallised": false, "strongest_bragg_peak_of_the_cations": 0.233, "barriers_ev": {"electrons": 1.037, "holes": 1.864}, "r2scan_gap_at_one_k_point_ev": 1.645, "largest_force_left_ev_angstrom": 0.142, "structure_from_learned_potential": {"lattice_angstrom": [[9.228, 5.328, 0.0], [-9.228, 5.328, 0.0], [0.0, 0.0, 45.406]], "sites_fractional": [["Si", 0.0006, 0.4967, 0.6045], ["Si", 0.1637, 0.8314, 0.6049], ["Si", 0.0007, 0.0057, 0.6053], ["Si", 0.172, 0.3353, 0.6037], ["Si", 0.3306, 0.6677, 0.601], ["Si", 0.3331, 0.1677, 0.6075], ["Si", 0.4996, 0.5052, 0.603], ["Si", 0.6646, 0.8344, 0.6018], ["Si", 0.4972, 0.0016, 0.6013], ["Si", 0.6677, 0.3388, 0.6016], ["Si", 0.8363, 0.6695, 0.6051], ["Si", 0.8277, 0.1678, 0.6036], ["C", 0.1636, 0.6655, 0.5897], ["C", 0.3302, 0.0012, 0.5907], ["C", 0.1694, 0.1674, 0.5907], ["C", 0.3345, 0.5029, 0.5885], ["C", 0.499, 0.8356, 0.5886], ["C", 0.4977, 0.3362, 0.5913], ["C", 0.6683, 0.6687, 0.5899], ["C", 0.8311, 0.0022, 0.5907], ["C", 0.665, 0.1695, 0.5885], ["C", 0.836, 0.5031, 0.5901], ["C", 0.9996, 0.8368, 0.5908], ["C", 0.9992, 0.33, 0.5905], ["Si", 0.1655, 0.6663, 0.5481], ["Si", 0.3319, 0.0005, 0.5486], ["Si", 0.1675, 0.1662, 0.5488], ["Si", 0.3335, 0.5001, 0.5475], ["Si", 0.4999, 0.8338, 0.5473], ["Si", 0.4986, 0.3335, 0.5485], ["Si", 0.6672, 0.6668, 0.548], ["Si", 0.8333, 0.0007, 0.5483], ["Si", 0.6668, 0.1673, 0.5473], ["Si", 0.8343, 0.501, 0.5483], ["Si", 0.0001, 0.8342, 0.5489], ["Si", 0.9997, 0.3324, 0.5484], ["C", 0.1667, 0.5, 0.5343], ["C", 0.3333, 0.8333, 0.5343], ["C", 0.1667, 1.0, 0.5343], ["C", 0.3333, 0.3333, 0.5343], ["C", 0.5, 0.6667, 0.5343], ["C", 0.5, 0.1667, 0.5343], ["C", 0.6667, 0.5, 0.5343], ["C", 0.8333, 0.8333, 0.5343], ["C", 0.6667, 1.0, 0.5343], ["C", 0.8333, 0.3333, 0.5343], ["C", 0.0, 0.6667, 0.5343], ["C", 0.0, 0.1667, 0.5343], ["Si", 0.1667, 0.5, 0.4926], ["Si", 0.3333, 0.8333, 0.4926], ["Si", 0.1667, 1.0, 0.4926], ["Si", 0.3333, 0.3333, 0.4926], ["Si", 0.5, 0.6667, 0.4926], ["Si", 0.5, 0.1667, 0.4926], ["Si", 0.6667, 0.5, 0.4926], ["Si", 0.8333, 0.8333, 0.4926], ["Si", 0.6667, 1.0, 0.4926], ["Si", 0.8333, 0.3333, 0.4926], ["Si", 0.0, 0.6667, 0.4926], ["Si", 0.0, 0.1667, 0.4926], ["C", 0.1667, 0.6667, 0.4787], ["C", 0.3333, 0.0, 0.4787], ["C", 0.1667, 0.1667, 0.4787], ["C", 0.3333, 0.5, 0.4787], ["C", 0.5, 0.8333, 0.4787], ["C", 0.5, 0.3333, 0.4787], ["C", 0.6667, 0.6667, 0.4787], ["C", 0.8333, 0.0, 0.4787], ["C", 0.6667, 0.1667, 0.4787], ["C", 0.8333, 0.5, 0.4787], ["C", 0.0, 0.8333, 0.4787], ["C", 0.0, 0.3333, 0.4787], ["Si", 0.1667, 0.6667, 0.4372], ["Si", 0.3333, 0.0, 0.4372], ["Si", 0.1667, 0.1667, 0.4372], ["Si", 0.3333, 0.5, 0.4372], ["Si", 0.5, 0.8333, 0.4372], ["Si", 0.5, 0.3333, 0.4372], ["Si", 0.6667, 0.6667, 0.4372], ["Si", 0.8333, 0.0, 0.4372], ["Si", 0.6667, 0.1667, 0.4372], ["Si", 0.8333, 0.5, 0.4372], ["Si", 0.0, 0.8333, 0.4372], ["Si", 0.0, 0.3333, 0.4372], ["C", 1.0, 0.5, 0.4234], ["C", 0.1667, 0.8333, 0.4234], ["C", 0.0, 0.0, 0.4234], ["C", 0.1667, 0.3333, 0.4234], ["C", 0.3333, 0.6667, 0.4234], ["C", 0.3333, 0.1667, 0.4234], ["C", 0.5, 0.5, 0.4234], ["C", 0.6667, 0.8333, 0.4234], ["C", 0.5, 1.0, 0.4234], ["C", 0.6667, 0.3333, 0.4234], ["C", 0.8333, 0.6667, 0.4234], ["C", 0.8333, 0.1667, 0.4234], ["Si", 1.0, 0.5, 0.3817], ["Si", 0.1667, 0.8333, 0.3817], ["Si", 0.0, 0.0, 0.3817], ["Si", 0.1667, 0.3333, 0.3817], ["Si", 0.3333, 0.6667, 0.3817], ["Si", 0.3333, 0.1667, 0.3817], ["Si", 0.5, 0.5, 0.3817], ["Si", 0.6667, 0.8333, 0.3817], ["Si", 0.5, 1.0, 0.3817], ["Si", 0.6667, 0.3333, 0.3817], ["Si", 0.8333, 0.6667, 0.3817], ["Si", 0.8333, 0.1667, 0.3817], ["C", 0.1667, 0.6667, 0.3678], ["C", 0.3333, 0.0, 0.3678], ["C", 0.1667, 0.1667, 0.3678], ["C", 0.3333, 0.5, 0.3678], ["C", 0.5, 0.8333, 0.3678], ["C", 0.5, 0.3333, 0.3678], ["C", 0.6667, 0.6667, 0.3678], ["C", 0.8333, 0.0, 0.3678], ["C", 0.6667, 0.1667, 0.3678], ["C", 0.8333, 0.5, 0.3678], ["C", 0.0, 0.8333, 0.3678], ["C", 0.0, 0.3333, 0.3678], ["H", 0.1667, 0.6667, 0.3443], ["H", 0.3333, 0.0, 0.3443], ["H", 0.1667, 0.1667, 0.3443], ["H", 0.3333, 0.5, 0.3443], ["H", 0.5, 0.8333, 0.3443], ["H", 0.5, 0.3333, 0.3443], ["H", 0.6667, 0.6667, 0.3443], ["H", 0.8333, 0.0, 0.3443], ["H", 0.6667, 0.1667, 0.3443], ["H", 0.8333, 0.5, 0.3443], ["H", 0.0, 0.8333, 0.3443], ["H", 0.0, 0.3333, 0.3443], ["Si", 0.0022, 0.5031, 0.9976], ["Si", 0.1679, 0.8368, 0.9996], ["Si", 0.9998, 0.9961, 0.9998], ["Si", 0.1647, 0.334, 0.9974], ["Si", 0.337, 0.6718, 0.999], ["Si", 0.3313, 0.1657, 0.0063], ["Si", 0.4932, 0.4933, 0.0004], ["Si", 0.6676, 0.8325, 0.9982], ["Si", 0.5005, 0.0044, 0.0014], ["Si", 0.6679, 0.3354, 0.9999], ["Si", 0.8363, 0.668, 0.9993], ["Si", 0.8332, 0.1662, 0.9982], ["C", 0.1679, 0.6685, 0.0129], ["C", 0.3327, 0.999, 0.0157], ["C", 0.1638, 0.168, 0.0138], ["C", 0.33, 0.5, 0.0131], ["C", 0.5031, 0.8367, 0.0135], ["C", 0.5014, 0.333, 0.0153], ["C", 0.6648, 0.6639, 0.0126], ["C", 0.8335, 0.9997, 0.0129], ["C", 0.6694, 0.1696, 0.0138], ["C", 0.8351, 0.5009, 0.0131], ["C", 0.0003, 0.8328, 0.0144], ["C", 0.9993, 0.3342, 0.0122], ["Si", 0.1665, 0.6665, 0.0547], ["Si", 0.3329, 0.9993, 0.0566], ["Si", 0.1658, 0.1672, 0.0557], ["Si", 0.3321, 0.5001, 0.0549], ["Si", 0.5008, 0.8337, 0.0551], ["Si", 0.5007, 0.3335, 0.0564], ["Si", 0.6664, 0.6665, 0.0548], ["Si", 0.833, 0.9998, 0.0548], ["Si", 0.668, 0.1675, 0.0553], ["Si", 0.8341, 0.5002, 0.0549], ["Si", 0.9997, 0.8328, 0.0555], ["Si", 1.0, 0.3338, 0.0545], ["C", 0.1667, 0.5, 0.0692], ["C", 0.3333, 0.8333, 0.0692], ["C", 0.1667, 1.0, 0.0692], ["C", 0.3333, 0.3333, 0.0692], ["C", 0.5, 0.6667, 0.0692], ["C", 0.5, 0.1667, 0.0692], ["C", 0.6667, 0.5, 0.0692], ["C", 0.8333, 0.8333, 0.0692], ["C", 0.6667, 1.0, 0.0692], ["C", 0.8333, 0.3333, 0.0692], ["C", 0.0, 0.6667, 0.0692], ["C", 0.0, 0.1667, 0.0692], ["Si", 0.1667, 0.5, 0.1109], ["Si", 0.3333, 0.8333, 0.1109], ["Si", 0.1667, 1.0, 0.1109], ["Si", 0.3333, 0.3333, 0.1109], ["Si", 0.5, 0.6667, 0.1109], ["Si", 0.5, 0.1667, 0.1109], ["Si", 0.6667, 0.5, 0.1109], ["Si", 0.8333, 0.8333, 0.1109], ["Si", 0.6667, 1.0, 0.1109], ["Si", 0.8333, 0.3333, 0.1109], ["Si", 0.0, 0.6667, 0.1109], ["Si", 0.0, 0.1667, 0.1109], ["C", 0.1667, 0.6667, 0.1248], ["C", 0.3333, 0.0, 0.1248], ["C", 0.1667, 0.1667, 0.1248], ["C", 0.3333, 0.5, 0.1248], ["C", 0.5, 0.8333, 0.1248], ["C", 0.5, 0.3333, 0.1248], ["C", 0.6667, 0.6667, 0.1248], ["C", 0.8333, 0.0, 0.1248], ["C", 0.6667, 0.1667, 0.1248], ["C", 0.8333, 0.5, 0.1248], ["C", 0.0, 0.8333, 0.1248], ["C", 0.0, 0.3333, 0.1248], ["Si", 0.1667, 0.6667, 0.1664], ["Si", 0.3333, 0.0, 0.1664], ["Si", 0.1667, 0.1667, 0.1664], ["Si", 0.3333, 0.5, 0.1664], ["Si", 0.5, 0.8333, 0.1664], ["Si", 0.5, 0.3333, 0.1664], ["Si", 0.6667, 0.6667, 0.1664], ["Si", 0.8333, 0.0, 0.1664], ["Si", 0.6667, 0.1667, 0.1664], ["Si", 0.8333, 0.5, 0.1664], ["Si", 0.0, 0.8333, 0.1664], ["Si", 0.0, 0.3333, 0.1664], ["C", 1.0, 0.5, 0.1801], ["C", 0.1667, 0.8333, 0.1801], ["C", 0.0, 0.0, 0.1801], ["C", 0.1667, 0.3333, 0.1801], ["C", 0.3333, 0.6667, 0.1801], ["C", 0.3333, 0.1667, 0.1801], ["C", 0.5, 0.5, 0.1801], ["C", 0.6667, 0.8333, 0.1801], ["C", 0.5, 1.0, 0.1801], ["C", 0.6667, 0.3333, 0.1801], ["C", 0.8333, 0.6667, 0.1801], ["C", 0.8333, 0.1667, 0.1801], ["Si", 1.0, 0.5, 0.2218], ["Si", 0.1667, 0.8333, 0.2218], ["Si", 0.0, 0.0, 0.2218], ["Si", 0.1667, 0.3333, 0.2218], ["Si", 0.3333, 0.6667, 0.2218], ["Si", 0.3333, 0.1667, 0.2218], ["Si", 0.5, 0.5, 0.2218], ["Si", 0.6667, 0.8333, 0.2218], ["Si", 0.5, 1.0, 0.2218], ["Si", 0.6667, 0.3333, 0.2218], ["Si", 0.8333, 0.6667, 0.2218], ["Si", 0.8333, 0.1667, 0.2218], ["C", 0.1667, 0.6667, 0.2357], ["C", 0.3333, 0.0, 0.2357], ["C", 0.1667, 0.1667, 0.2357], ["C", 0.3333, 0.5, 0.2357], ["C", 0.5, 0.8333, 0.2357], ["C", 0.5, 0.3333, 0.2357], ["C", 0.6667, 0.6667, 0.2357], ["C", 0.8333, 0.0, 0.2357], ["C", 0.6667, 0.1667, 0.2357], ["C", 0.8333, 0.5, 0.2357], ["C", 0.0, 0.8333, 0.2357], ["C", 0.0, 0.3333, 0.2357], ["H", 0.1667, 0.6667, 0.2593], ["H", 0.3333, 0.0, 0.2593], ["H", 0.1667, 0.1667, 0.2593], ["H", 0.3333, 0.5, 0.2593], ["H", 0.5, 0.8333, 0.2593], ["H", 0.5, 0.3333, 0.2593], ["H", 0.6667, 0.6667, 0.2593], ["H", 0.8333, 0.0, 0.2593], ["H", 0.6667, 0.1667, 0.2593], ["H", 0.8333, 0.5, 0.2593], ["H", 0.0, 0.8333, 0.2593], ["H", 0.0, 0.3333, 0.2593], ["La", 0.7243, 0.1318, 0.721], ["O", 0.6409, 0.8154, 0.639], ["O", 0.6174, 0.9017, 0.7502], ["Si", 0.975, 0.7038, 0.7771], ["O", 0.8585, 0.3713, 0.8373], ["O", 0.1484, 0.4377, 0.8055], ["Si", 0.0358, 0.8501, 0.8353], ["La", 0.0386, 0.2882, 0.6755], ["O", 0.2803, 0.7947, 0.9103], ["La", 0.8469, 0.8501, 0.6754], ["O", 0.5121, 0.689, 0.9056], ["O", 0.2695, 0.5807, 0.86], ["O", 0.4722, 0.458, 0.9654], ["O", 0.313, 0.2721, 0.8537], ["O", 0.3893, 0.8805, 0.7781], ["O", 0.8917, 0.9689, 0.7826], ["O", 0.6669, 0.2122, 0.7634], ["O", 0.386, 0.2829, 0.7976], ["O", 0.9001, 0.0665, 0.7018], ["O", 0.0644, 0.2595, 0.7551], ["La", 0.0349, 0.7094, 0.9274], ["O", 0.2157, 0.6666, 0.6922], ["O", 0.6645, 0.3246, 0.6381], ["O", 0.351, 0.6844, 0.9634], ["O", 0.905, 0.3623, 0.7018], ["La", 0.0355, 0.0247, 0.7388], ["Si", 0.6446, 0.1727, 0.6512], ["La", 0.325, 0.9614, 0.874], ["O", 0.783, 0.5258, 0.9053], ["La", 0.245, 0.5422, 0.9223], ["O", 0.8993, 0.1571, 0.8219], ["Si", 0.4512, 0.3109, 0.8311], ["O", 0.4933, 0.0216, 0.9661], ["O", 0.4424, 0.6411, 0.8005], ["La", 0.929, 0.3402, 0.7825], ["O", 0.1983, 0.8902, 0.8273], ["La", 0.5091, 0.6771, 0.8546], ["O", 0.541, 0.1132, 0.9056], ["La", 0.8085, 0.325, 0.9251], ["O", 0.0047, 0.5098, 0.9613], ["O", 0.9977, 0.7708, 0.8673], ["La", 0.425, 0.1177, 0.7666], ["O", 0.0424, 0.6016, 0.7834], ["La", 0.4199, 0.1792, 0.9425], ["O", 0.3508, 0.6749, 0.6371], ["La", 0.0653, 0.3589, 0.856], ["La", 0.259, 0.6965, 0.8132], ["O", 0.4513, 0.3679, 0.9062], ["O", 0.8312, 0.1647, 0.9618], ["O", 0.2747, 0.4436, 0.7048], ["O", 0.3451, 0.1721, 0.644], ["La", 0.9622, 0.5877, 0.6791], ["La", 0.6395, 0.5989, 0.9326], ["O", 0.8392, 0.155, 0.8916], ["La", 0.6634, 0.7507, 0.779], ["O", 0.57, 0.4821, 0.837], ["O", 0.1773, 0.8559, 0.9644], ["La", 0.6839, 0.1098, 0.851], ["Si", 0.4475, 0.8497, 0.7478], ["O", 0.8457, 0.6719, 0.9635], ["O", 0.4346, 0.9553, 0.7239], ["O", 0.2347, 0.1028, 0.9029], ["O", 0.3296, 0.1781, 0.7217], ["O", 0.7142, 0.5243, 0.7008], ["O", 0.1786, 0.3104, 0.8975], ["O", 0.667, 0.8274, 0.9622], ["Si", 0.4893, 0.6756, 0.651], ["O", 0.001, 0.4807, 0.6399], ["O", 0.1629, 0.8202, 0.6403], ["O", 0.1561, 0.3247, 0.9613], ["O", 0.4998, 0.5318, 0.6406], ["O", 0.6556, 0.334, 0.9638], ["O", 0.5919, 0.1707, 0.6841], ["O", 0.9176, 0.7268, 0.8112], ["O", 0.5164, 0.2061, 0.8394], ["Si", 0.3008, 0.2672, 0.8897], ["O", 0.0553, 0.867, 0.6962], ["La", 0.7991, 0.5269, 0.8553], ["O", 0.4743, 0.8883, 0.852], ["O", 0.5115, 0.0193, 0.6378], ["La", 0.3011, 0.4223, 0.7683], ["O", 0.3625, 0.6745, 0.739], ["O", 0.0077, 0.9945, 0.9643], ["O", 0.8369, 0.6678, 0.6409], ["La", 0.9927, 0.1256, 0.9293], ["La", 0.2886, 0.9505, 0.6807], ["O", 0.5554, 0.5255, 0.7456], ["Si", 0.322, 0.614, 0.7045], ["O", 0.7938, 0.1672, 0.641], ["La", 0.5298, 0.8954, 0.93], ["O", 0.1957, 0.3482, 0.6385], ["O", 0.4831, 0.6879, 0.6863], ["O", 0.9896, 0.0196, 0.6406], ["O", 0.7278, 0.8805, 0.8296], ["O", 0.7835, 0.7745, 0.7285], ["La", 0.4543, 0.3487, 0.6865], ["O", 0.082, 0.8598, 0.7641], ["Si", 0.718, 0.6005, 0.7317], ["Si", 0.8865, 0.0015, 0.817], ["O", 0.0238, 0.4804, 0.901], ["O", 0.0131, 0.9905, 0.8353], ["O", 0.8226, 0.5984, 0.7591]]}, "structure_after_r2scan": {"lattice_angstrom": [[9.228, 5.328, 0.0], [-9.228, 5.328, 0.0], [0.0, 0.0, 45.406]], "sites_fractional": [["Si", 0.9993, 0.4941, 0.6041], ["Si", 0.1643, 0.8286, 0.6048], ["Si", 0.0005, 0.0023, 0.6052], ["Si", 0.1697, 0.3328, 0.6037], ["Si", 0.3303, 0.6653, 0.6011], ["Si", 0.3325, 0.1649, 0.6071], ["Si", 0.4986, 0.5017, 0.6026], ["Si", 0.6641, 0.8315, 0.6019], ["Si", 0.497, 0.9987, 0.6011], ["Si", 0.6669, 0.336, 0.6016], ["Si", 0.836, 0.6661, 0.6049], ["Si", 0.8281, 0.1657, 0.6036], ["C", 0.1636, 0.6631, 0.5896], ["C", 0.3304, 0.9988, 0.5905], ["C", 0.1685, 0.1654, 0.5906], ["C", 0.3335, 0.5003, 0.5885], ["C", 0.4989, 0.8333, 0.5886], ["C", 0.4976, 0.3336, 0.591], ["C", 0.6679, 0.6662, 0.5898], ["C", 0.8307, 0.9998, 0.5908], ["C", 0.6648, 0.1672, 0.5885], ["C", 0.8346, 0.5001, 0.5898], ["C", 1.0, 0.8341, 0.5907], ["C", 0.9983, 0.3281, 0.5901], ["Si", 0.1656, 0.6658, 0.5482], ["Si", 0.3318, 1.0, 0.5486], ["Si", 0.1674, 0.1658, 0.5489], ["Si", 0.3332, 0.4996, 0.5476], ["Si", 0.4998, 0.8334, 0.5474], ["Si", 0.4986, 0.3331, 0.5485], ["Si", 0.6673, 0.6665, 0.5481], ["Si", 0.8331, 0.0002, 0.5484], ["Si", 0.6669, 0.167, 0.5474], ["Si", 0.834, 0.5005, 0.5483], ["Si", 0.0002, 0.8337, 0.5489], ["Si", 0.9994, 0.3319, 0.5484], ["C", 0.1667, 0.5, 0.5343], ["C", 0.3333, 0.8333, 0.5343], ["C", 0.1667, 1.0, 0.5343], ["C", 0.3333, 0.3333, 0.5343], ["C", 0.5, 0.6667, 0.5343], ["C", 0.5, 0.1667, 0.5343], ["C", 0.6667, 0.5, 0.5343], ["C", 0.8333, 0.8333, 0.5343], ["C", 0.6667, 1.0, 0.5343], ["C", 0.8333, 0.3333, 0.5343], ["C", 0.0, 0.6667, 0.5343], ["C", 0.0, 0.1667, 0.5343], ["Si", 0.1667, 0.5, 0.4926], ["Si", 0.3333, 0.8333, 0.4926], ["Si", 0.1667, 1.0, 0.4926], ["Si", 0.3333, 0.3333, 0.4926], ["Si", 0.5, 0.6667, 0.4926], ["Si", 0.5, 0.1667, 0.4926], ["Si", 0.6667, 0.5, 0.4926], ["Si", 0.8333, 0.8333, 0.4926], ["Si", 0.6667, 1.0, 0.4926], ["Si", 0.8333, 0.3333, 0.4926], ["Si", 0.0, 0.6667, 0.4926], ["Si", 0.0, 0.1667, 0.4926], ["C", 0.1667, 0.6667, 0.4787], ["C", 0.3333, 0.0, 0.4787], ["C", 0.1667, 0.1667, 0.4787], ["C", 0.3333, 0.5, 0.4787], ["C", 0.5, 0.8333, 0.4787], ["C", 0.5, 0.3333, 0.4787], ["C", 0.6667, 0.6667, 0.4787], ["C", 0.8333, 0.0, 0.4787], ["C", 0.6667, 0.1667, 0.4787], ["C", 0.8333, 0.5, 0.4787], ["C", 0.0, 0.8333, 0.4787], ["C", 0.0, 0.3333, 0.4787], ["Si", 0.1667, 0.6667, 0.4372], ["Si", 0.3333, 0.0, 0.4372], ["Si", 0.1667, 0.1667, 0.4372], ["Si", 0.3333, 0.5, 0.4372], ["Si", 0.5, 0.8333, 0.4372], ["Si", 0.5, 0.3333, 0.4372], ["Si", 0.6667, 0.6667, 0.4372], ["Si", 0.8333, 0.0, 0.4372], ["Si", 0.6667, 0.1667, 0.4372], ["Si", 0.8333, 0.5, 0.4372], ["Si", 0.0, 0.8333, 0.4372], ["Si", 0.0, 0.3333, 0.4372], ["C", 1.0, 0.5, 0.4234], ["C", 0.1667, 0.8333, 0.4234], ["C", 0.0, 0.0, 0.4234], ["C", 0.1667, 0.3333, 0.4234], ["C", 0.3333, 0.6667, 0.4234], ["C", 0.3333, 0.1667, 0.4234], ["C", 0.5, 0.5, 0.4234], ["C", 0.6667, 0.8333, 0.4234], ["C", 0.5, 1.0, 0.4234], ["C", 0.6667, 0.3333, 0.4234], ["C", 0.8333, 0.6667, 0.4234], ["C", 0.8333, 0.1667, 0.4234], ["Si", 1.0, 0.5, 0.3817], ["Si", 0.1667, 0.8333, 0.3817], ["Si", 0.0, 0.0, 0.3817], ["Si", 0.1667, 0.3333, 0.3817], ["Si", 0.3333, 0.6667, 0.3817], ["Si", 0.3333, 0.1667, 0.3817], ["Si", 0.5, 0.5, 0.3817], ["Si", 0.6667, 0.8333, 0.3817], ["Si", 0.5, 1.0, 0.3817], ["Si", 0.6667, 0.3333, 0.3817], ["Si", 0.8333, 0.6667, 0.3817], ["Si", 0.8333, 0.1667, 0.3817], ["C", 0.1667, 0.6667, 0.3678], ["C", 0.3333, 0.0, 0.3678], ["C", 0.1667, 0.1667, 0.3678], ["C", 0.3333, 0.5, 0.3678], ["C", 0.5, 0.8333, 0.3678], ["C", 0.5, 0.3333, 0.3678], ["C", 0.6667, 0.6667, 0.3678], ["C", 0.8333, 0.0, 0.3678], ["C", 0.6667, 0.1667, 0.3678], ["C", 0.8333, 0.5, 0.3678], ["C", 0.0, 0.8333, 0.3678], ["C", 0.0, 0.3333, 0.3678], ["H", 0.1667, 0.6667, 0.3443], ["H", 0.3333, 0.0, 0.3443], ["H", 0.1667, 0.1667, 0.3443], ["H", 0.3333, 0.5, 0.3443], ["H", 0.5, 0.8333, 0.3443], ["H", 0.5, 0.3333, 0.3443], ["H", 0.6667, 0.6667, 0.3443], ["H", 0.8333, 0.0, 0.3443], ["H", 0.6667, 0.1667, 0.3443], ["H", 0.8333, 0.5, 0.3443], ["H", 0.0, 0.8333, 0.3443], ["H", 0.0, 0.3333, 0.3443], ["Si", 0.0011, 0.5016, 0.9977], ["Si", 0.1681, 0.837, 0.9994], ["Si", 0.0006, 0.9962, 0.9993], ["Si", 0.1654, 0.3354, 0.9983], ["Si", 0.3365, 0.67, 0.999], ["Si", 0.3325, 0.1684, 0.0109], ["Si", 0.4916, 0.4962, 0.0005], ["Si", 0.6691, 0.8312, 0.9982], ["Si", 0.506, 0.0003, 0.0014], ["Si", 0.6656, 0.3324, 0.9995], ["Si", 0.8351, 0.6666, 0.999], ["Si", 0.8347, 0.1668, 0.999], ["C", 0.1677, 0.669, 0.0126], ["C", 0.3361, 0.0014, 0.0145], ["C", 0.1647, 0.1676, 0.0139], ["C", 0.3294, 0.5001, 0.014], ["C", 0.5035, 0.8335, 0.0139], ["C", 0.5012, 0.3343, 0.0151], ["C", 0.6654, 0.6633, 0.0128], ["C", 0.835, 0.9997, 0.0129], ["C", 0.6695, 0.1687, 0.0139], ["C", 0.8333, 0.4989, 0.0128], ["C", 0.0005, 0.8324, 0.0139], ["C", 0.0001, 0.3347, 0.0128], ["Si", 0.166, 0.6663, 0.0545], ["Si", 0.3336, 0.9991, 0.0567], ["Si", 0.165, 0.1671, 0.0563], ["Si", 0.332, 0.5006, 0.0551], ["Si", 0.5013, 0.833, 0.0551], ["Si", 0.5015, 0.3345, 0.0568], ["Si", 0.6664, 0.6666, 0.0547], ["Si", 0.833, 0.9993, 0.0546], ["Si", 0.6684, 0.1674, 0.0553], ["Si", 0.8338, 0.4995, 0.0546], ["Si", 0.9991, 0.8321, 0.0551], ["Si", 0.0002, 0.3343, 0.0546], ["C", 0.1667, 0.5, 0.0692], ["C", 0.3333, 0.8333, 0.0692], ["C", 0.1667, 1.0, 0.0692], ["C", 0.3333, 0.3333, 0.0692], ["C", 0.5, 0.6667, 0.0692], ["C", 0.5, 0.1667, 0.0692], ["C", 0.6667, 0.5, 0.0692], ["C", 0.8333, 0.8333, 0.0692], ["C", 0.6667, 1.0, 0.0692], ["C", 0.8333, 0.3333, 0.0692], ["C", 0.0, 0.6667, 0.0692], ["C", 0.0, 0.1667, 0.0692], ["Si", 0.1667, 0.5, 0.1109], ["Si", 0.3333, 0.8333, 0.1109], ["Si", 0.1667, 1.0, 0.1109], ["Si", 0.3333, 0.3333, 0.1109], ["Si", 0.5, 0.6667, 0.1109], ["Si", 0.5, 0.1667, 0.1109], ["Si", 0.6667, 0.5, 0.1109], ["Si", 0.8333, 0.8333, 0.1109], ["Si", 0.6667, 1.0, 0.1109], ["Si", 0.8333, 0.3333, 0.1109], ["Si", 0.0, 0.6667, 0.1109], ["Si", 0.0, 0.1667, 0.1109], ["C", 0.1667, 0.6667, 0.1248], ["C", 0.3333, 0.0, 0.1248], ["C", 0.1667, 0.1667, 0.1248], ["C", 0.3333, 0.5, 0.1248], ["C", 0.5, 0.8333, 0.1248], ["C", 0.5, 0.3333, 0.1248], ["C", 0.6667, 0.6667, 0.1248], ["C", 0.8333, 0.0, 0.1248], ["C", 0.6667, 0.1667, 0.1248], ["C", 0.8333, 0.5, 0.1248], ["C", 0.0, 0.8333, 0.1248], ["C", 0.0, 0.3333, 0.1248], ["Si", 0.1667, 0.6667, 0.1664], ["Si", 0.3333, 0.0, 0.1664], ["Si", 0.1667, 0.1667, 0.1664], ["Si", 0.3333, 0.5, 0.1664], ["Si", 0.5, 0.8333, 0.1664], ["Si", 0.5, 0.3333, 0.1664], ["Si", 0.6667, 0.6667, 0.1664], ["Si", 0.8333, 0.0, 0.1664], ["Si", 0.6667, 0.1667, 0.1664], ["Si", 0.8333, 0.5, 0.1664], ["Si", 0.0, 0.8333, 0.1664], ["Si", 0.0, 0.3333, 0.1664], ["C", 1.0, 0.5, 0.1801], ["C", 0.1667, 0.8333, 0.1801], ["C", 0.0, 0.0, 0.1801], ["C", 0.1667, 0.3333, 0.1801], ["C", 0.3333, 0.6667, 0.1801], ["C", 0.3333, 0.1667, 0.1801], ["C", 0.5, 0.5, 0.1801], ["C", 0.6667, 0.8333, 0.1801], ["C", 0.5, 1.0, 0.1801], ["C", 0.6667, 0.3333, 0.1801], ["C", 0.8333, 0.6667, 0.1801], ["C", 0.8333, 0.1667, 0.1801], ["Si", 1.0, 0.5, 0.2218], ["Si", 0.1667, 0.8333, 0.2218], ["Si", 0.0, 0.0, 0.2218], ["Si", 0.1667, 0.3333, 0.2218], ["Si", 0.3333, 0.6667, 0.2218], ["Si", 0.3333, 0.1667, 0.2218], ["Si", 0.5, 0.5, 0.2218], ["Si", 0.6667, 0.8333, 0.2218], ["Si", 0.5, 1.0, 0.2218], ["Si", 0.6667, 0.3333, 0.2218], ["Si", 0.8333, 0.6667, 0.2218], ["Si", 0.8333, 0.1667, 0.2218], ["C", 0.1667, 0.6667, 0.2357], ["C", 0.3333, 0.0, 0.2357], ["C", 0.1667, 0.1667, 0.2357], ["C", 0.3333, 0.5, 0.2357], ["C", 0.5, 0.8333, 0.2357], ["C", 0.5, 0.3333, 0.2357], ["C", 0.6667, 0.6667, 0.2357], ["C", 0.8333, 0.0, 0.2357], ["C", 0.6667, 0.1667, 0.2357], ["C", 0.8333, 0.5, 0.2357], ["C", 0.0, 0.8333, 0.2357], ["C", 0.0, 0.3333, 0.2357], ["H", 0.1667, 0.6667, 0.2593], ["H", 0.3333, 0.0, 0.2593], ["H", 0.1667, 0.1667, 0.2593], ["H", 0.3333, 0.5, 0.2593], ["H", 0.5, 0.8333, 0.2593], ["H", 0.5, 0.3333, 0.2593], ["H", 0.6667, 0.6667, 0.2593], ["H", 0.8333, 0.0, 0.2593], ["H", 0.6667, 0.1667, 0.2593], ["H", 0.8333, 0.5, 0.2593], ["H", 0.0, 0.8333, 0.2593], ["H", 0.0, 0.3333, 0.2593], ["La", 0.7219, 0.1102, 0.7189], ["O", 0.6401, 0.8098, 0.6392], ["O", 0.6221, 0.8772, 0.7469], ["Si", 0.9911, 0.6821, 0.7738], ["O", 0.8773, 0.353, 0.8384], ["O", 0.1584, 0.411, 0.8043], ["Si", 0.0538, 0.8301, 0.8313], ["La", 0.0508, 0.2892, 0.6784], ["O", 0.2647, 0.7581, 0.9097], ["La", 0.8482, 0.8401, 0.6744], ["O", 0.5124, 0.6578, 0.9054], ["O", 0.2727, 0.5647, 0.858], ["O", 0.4649, 0.4644, 0.9658], ["O", 0.3272, 0.2491, 0.8543], ["O", 0.4007, 0.8577, 0.7763], ["O", 0.8988, 0.9539, 0.7816], ["O", 0.6697, 0.1811, 0.7629], ["O", 0.3995, 0.2578, 0.7983], ["O", 0.9057, 0.0549, 0.7017], ["O", 0.0784, 0.2431, 0.7536], ["La", 0.0369, 0.6981, 0.9291], ["O", 0.1949, 0.5892, 0.6922], ["O", 0.6613, 0.319, 0.6382], ["O", 0.3482, 0.6769, 0.9636], ["O", 0.8957, 0.3411, 0.702], ["La", 0.0426, 0.0051, 0.7373], ["Si", 0.6454, 0.1683, 0.6509], ["La", 0.3212, 0.9241, 0.8728], ["O", 0.8033, 0.5152, 0.9041], ["La", 0.2473, 0.5175, 0.9246], ["O", 0.9067, 0.1306, 0.8234], ["Si", 0.4656, 0.2884, 0.8317], ["O", 0.5035, 0.0047, 0.9658], ["O", 0.452, 0.6169, 0.8004], ["La", 0.9387, 0.3124, 0.781], ["O", 0.2174, 0.8756, 0.823], ["La", 0.517, 0.6544, 0.8541], ["O", 0.519, 0.082, 0.9074], ["La", 0.7838, 0.2958, 0.9254], ["O", 0.0019, 0.5075, 0.9614], ["O", 0.0203, 0.7507, 0.8633], ["La", 0.4253, 0.0885, 0.7659], ["O", 0.0553, 0.5765, 0.7802], ["La", 0.3915, 0.119, 0.9436], ["O", 0.3525, 0.6728, 0.6373], ["La", 0.0869, 0.3378, 0.8547], ["La", 0.2675, 0.6711, 0.8105], ["O", 0.4552, 0.3271, 0.9087], ["O", 0.8325, 0.1671, 0.9629], ["O", 0.3014, 0.4162, 0.7061], ["O", 0.3461, 0.1669, 0.6436], ["La", 0.9662, 0.5772, 0.6793], ["La", 0.6352, 0.5623, 0.9322], ["O", 0.7747, 0.0645, 0.8989], ["La", 0.6714, 0.7359, 0.7776], ["O", 0.5818, 0.4609, 0.8374], ["O", 0.1866, 0.866, 0.9642], ["La", 0.6915, 0.0847, 0.8519], ["Si", 0.4523, 0.825, 0.7453], ["O", 0.8443, 0.6688, 0.9631], ["O", 0.4316, 0.9235, 0.721], ["O", 0.2328, 0.0648, 0.9013], ["O", 0.3321, 0.1509, 0.7211], ["O", 0.7191, 0.5142, 0.6989], ["O", 0.1919, 0.2841, 0.8976], ["O", 0.6725, 0.8252, 0.9625], ["Si", 0.4886, 0.6683, 0.6508], ["O", 0.9958, 0.4764, 0.6394], ["O", 0.1678, 0.8161, 0.6402], ["O", 0.1559, 0.3243, 0.9625], ["O", 0.4978, 0.5248, 0.6401], ["O", 0.6413, 0.3246, 0.9636], ["O", 0.5889, 0.1632, 0.6838], ["O", 0.9339, 0.706, 0.8077], ["O", 0.5349, 0.1879, 0.8404], ["Si", 0.3087, 0.2341, 0.8902], ["O", 0.0572, 0.8523, 0.6949], ["La", 0.8142, 0.5094, 0.853], ["O", 0.4868, 0.8663, 0.8522], ["O", 0.5121, 0.0154, 0.6376], ["La", 0.3155, 0.3959, 0.7684], ["O", 0.3646, 0.6472, 0.7389], ["O", 0.0192, 0.0021, 0.964], ["O", 0.8372, 0.6618, 0.6406], ["La", 0.9854, 0.1268, 0.9294], ["La", 0.2933, 0.9526, 0.6795], ["O", 0.571, 0.5087, 0.7466], ["Si", 0.3282, 0.5799, 0.7051], ["O", 0.7945, 0.164, 0.6411], ["La", 0.5455, 0.8793, 0.9278], ["O", 0.1888, 0.3438, 0.6386], ["O", 0.4842, 0.6744, 0.6863], ["O", 0.99, 0.0104, 0.6405], ["O", 0.7404, 0.8501, 0.8293], ["O", 0.7928, 0.7588, 0.7282], ["La", 0.4684, 0.3366, 0.6853], ["O", 0.0986, 0.8396, 0.7612], ["Si", 0.7291, 0.5851, 0.7308], ["Si", 0.896, 0.9771, 0.8166], ["O", 0.0082, 0.3836, 0.9039], ["O", 0.0295, 0.9694, 0.8325], ["O", 0.8427, 0.578, 0.7549]]}, "definitions": "The barrier for holes is the channel's valence edge less the insulator's, and that for electrons is the insulator's conduction edge less the channel's. By our own rule, the glass's valence edge passes over one filled level for every 20 anions, which in oxides usually puts it 0.2 to 0.7 eV under the highest, and with nitrogen can put it further. Its conduction edge passes over up to as many empty levels that are spread over fewer than ten atoms.", "run_times": ["r²SCAN and HSE06 on the channel's crystal (8 atoms): 8 s on 16 vCPUs (Intel Xeon).", "melt, quench and vibrations of the glass with PET-MAD, 6 runs (98 atoms): 1,743 to 2,119 s each on 4 vCPUs (AMD EPYC).", "r²SCAN relaxation of the glass in the DFT code, 6 runs (98 atoms): 202 to 848 s each on 16 vCPUs (AMD EPYC, Intel Xeon).", "levels of the glass in the DFT code, once with HSE06 and twice with dielectric-dependent PBE0, 6 runs (98 atoms): 207 to 514 s each on 16 vCPUs (AMD EPYC).", "melt and quench of the insulator on the channel with PET-MAD, 10 runs (270 atoms): 756 to 2,192 s each on 16 vCPUs (AMD EPYC, Intel Xeon).", "r²SCAN relaxation of the stack in the DFT code, 10 runs (366 atoms): 169 to 411 s each on 16 vCPUs (AMD EPYC, Intel Xeon)."]}